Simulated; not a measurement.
{"formula": "Ba5(BO3)3(CN)", "space_group": "C222_1", "property": "elastic stiffness", "method": {"name": "r²SCAN, from the stresses under strains of about 1% with the atoms relaxed, at 0 K", "program": "dft", "known_error": "In our tests of r²SCAN on semiconductors and insulators without moments, the bulk modulus was typically 6% from the measured one (167 crystals), and the shear modulus 4%, mostly too high (57)."}, "notes": ["The constants are the independent ones, in Voigt's notation, with x along a and y in the plane of a and b.", "The first three moduli are a polycrystal's, as Hill's means of Reuss's and Voigt's bounds, and they give the sound speeds and the Debye temperature. The hydrostatic bulk modulus is a single crystal's, in the limit of zero pressure. The minimum conductivity is Cahill's estimate of what vibrations alone would carry in the same solid fully disordered, at high temperature, and isn't the crystal's.", "An elastically stable crystal can still have unstable vibrations.", "The remaining notes are on the crystal's structure and ground state.", "The gap in r²SCAN is typically 20 to 30% too narrow, by our tests."], "structure": {"cell": {"a": 10.475, "b": 14.746, "c": 8.013}, "sites": [["Ba", "4a", 0.2412, 0, 0], ["Ba", "4b", 0, 0.3609, 0.25], ["Ba", "4b", 0, 0.6449, 0.25], ["Ba", "8c", 0.1361, 0.1282, 0.434], ["B", "4a", 0.6268, 0, 0], ["B", "8c", 0.1948, 0.2102, 0.0306], ["C", "4b", 0, 0.8835, 0.25], ["O", "4a", 0.494, 0, 0], ["O", "8c", 0.1209, 0.1484, 0.117], ["O", "8c", 0.1448, 0.2941, 0.9912], ["O", "8c", 0.1799, 0.3119, 0.488], ["O", "8c", 0.1909, 0.4984, 0.1511], ["N", "4b", 0, 0.9629, 0.25]], "relaxed_in": "r²SCAN", "starting_structure": "a calculated one from the Materials Project"}, "values": {"bulk_modulus_GPa": 66.5, "shear_modulus_GPa": 22.4, "young_modulus_GPa": 60.4, "poisson_ratio": 0.35, "elastically_stable": true, "elastic_constants_GPa": {"C11": 124, "C12": 44.7, "C13": 52.3, "C22": 92.5, "C23": 46.7, "C33": 99.7, "C44": 19.4, "C55": 22.0, "C66": 16.2}, "density_g_per_cm3": 4.77, "hydrostatic_bulk_modulus_GPa": 65.9, "bulk_modulus_bounds_GPa": [65.9, 67.1], "shear_modulus_bounds_GPa": [21.7, 23.0], "universal_anisotropy_index": 0.32, "bulk_over_shear_modulus": 2.97, "young_moduli_along_x_y_z_GPa": [91.2, 66.4, 67.5], "linear_compressibilities_along_x_y_z_per_TPa": [3.55, 6.51, 5.12], "longitudinal_sound_speed_km_per_s": 4.49, "transverse_sound_speed_km_per_s": 2.17, "mean_sound_speed_km_per_s": 2.43, "debye_temperature_K": 286, "minimum_lattice_thermal_conductivity_W_per_m_K": 0.76}, "ground_state": {"method": "r²SCAN", "program": "dft", "energy_above_hull_meV_per_atom": 20, "magnetic_order": "none"}, "run_times": {"this_property": ["r²SCAN relaxation in a fixed cell for the elastic constants, 7 runs (38 atoms, 36 k-points): from 40 s (3 steps) to 2.2 min (6 steps) on 16 vCPUs (AMD EPYC), summing to 8.9 min."]}}